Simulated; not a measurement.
{"reaction": "InH2(iPr) → InH3 + propene", "what": "β-Hydride elimination from iPr in dihydrido(isopropyl)indium, in the gas", "ligands": {"iPr": "isopropyl"}, "about": "Each species is calculated as one uncharged molecule in vacuum, in its lowest form found, whatever its form in a real solid, liquid or vapour. Molecules are chosen to fill series, and some have never been made.", "series": ["β-Hydride elimination from iPr in MH2(iPr), in the gas", "β-Hydride elimination from X in InH2X, in the gas", "β-Hydride elimination from iPr in In(iPr)Z2, in the gas"], "method": {"program": "The DFT code, in Gaussian basis sets, with all electrons and scalar relativity (X2C).", "structures": "Shapes, conformers and spins were searched with the learned potential OrbMol-v2. The lowest few of each spin were then relaxed in PBE0-D3(BJ), which also gave the harmonic vibrations. That used x2c-TZVPPall on C and H, and the energies' basis on other atoms.", "energies": "Single points on those structures, each with a search for lower electronic states, in x2c-TZVPPall (quadruple zeta from K on) with added diffuse functions, and with no counterpoise correction. Open shells are unrestricted, and so is a singlet where that lowers it. Each species has the spin that is lowest in ωB97M-V, which is the main method. ωB97M(2) is a double hybrid.", "CCSD(T)": "On restricted Hartree–Fock orbitals, in x2c-TZVPPall, plus MP2's change on going to x2c-QZVPPall with added diffuse functions. Hf to Hg instead have cc-pwCVTZ-PP and cc-pwCVQZ-PP, with core potentials. The valence is correlated, with any shells just under it, and the rest is frozen. It isn't extrapolated to a complete basis.", "thermal_terms": "An ideal gas at 1 bar, of rigid rotors with PBE0-D3(BJ)'s unscaled harmonic vibrations. The entropy of modes under about 100 cm⁻¹ is damped by Grimme's formula. Only one conformer counts, so entropies and free energies of floppy molecules are rough. All the methods share these terms, and the spin–orbit shift.", "charges_and_bond_orders": "Intrinsic charges and spin populations come from the DFT code's own form of intrinsic atomic orbitals, and bond orders are Wiberg–Mayer indices in similar orbitals.", "spin_orbit_coupling": "Its shift is that of self-consistent two-component PBE0, in a triple-zeta basis with spin–orbit core potentials on heavy atoms. A light degenerate radical has its first-order lowering instead, and a free F, Cl or Br atom has its hydride's shift plus that lowering (an atom's from the DFT code's built-in PBE atom)."}, "check_against_measurements": "This kind of step is unchecked, as the check had no such case. On 16 measured enthalpies of reductive elimination (of H2, CH4, SiH4 or a halogen, mostly from groups 13 and 14), ωB97M-V is off by a mean of 11 kJ/mol (3.7%), and passes the marks that were set beforehand.", "check_of_the_search": "Of 139 random reactions that were searched again, with 2.5 times the effort and other random starts, 0 of 263 species and 2 of 32 saddles came out over 4 kJ/mol lower. The largest fall in a barrier was 41 kJ/mol (13%). The reaction enthalpies moved by a mean of 0.1 kJ/mol (0.04%). That leaves out 1 whose repeat hadn't ended.", "products_less_reactants": {"enthalpy_at_298_K_kJ_per_mol": {"ωB97M-V": 78.0, "PBE0-D3(BJ)": 89.9, "r²SCAN-D4": 81.8, "ωB97M(2)": 81.9, "CCSD(T)": 81.1}, "agreement": "The 5 values agree on its sign. They span 12 kJ/mol, or 15% of ωB97M-V's.", "its_parts_kJ_per_mol": {"ωB97M-V electronic energy": 95.2, "spin–orbit shift": 0.0, "PBE0-D3(BJ) zero-point energy": -19.3, "heating to 298 K": 2.1}, "PBE0-D3(BJ)_entropy_at_298_K_J_per_mol_K": 137, "ωB97M-V_Gibbs_energy_at_1_bar_kJ_per_mol": {"298 K": 37, "500 K": 9, "700 K": -19}, "D3(BJ)_dispersion's_part_of_PBE0's_value_kJ_per_mol": 8.8}, "barrier": {"path": "One step, in the reactant's spin, in which a hydrogen moves from the ligand's β carbon to the centre, through a four-membered ring. No other mechanism was searched, and one may be faster.", "search": "It's the lowest found in 16 tries with the learned potential OrbMol-v2, refined in PBE0-D3(BJ). Only the potential's own saddle, which lies close by, was followed downhill to both sides.", "check_against_measurements": "This reaction counts as unchecked, as the check had too few cases like it. A check on 9 measured activation energies (of β-hydride elimination from alkyls of B, Al and Ga, and of the decay of SiH4, Si2H6 and GeH4) missed its marks, as only 5 gave a saddle in PBE0. With ωB97M-V added for such saddles, 9 of the same cases give one, and ωB97M-V is off by a mean of 10 kJ/mol (6.3%), and most on Si2H6, whose saddle lies under its products. Its changes between like molecules are 83% off, and too few are clear for a verdict.", "from_the_separate_reactants_to_the_saddle_without_tunnelling": {"enthalpy_at_298_K_kJ_per_mol": {"ωB97M-V": 144.7, "PBE0-D3(BJ)": 139.0, "r²SCAN-D4": 126.1, "ωB97M(2)": 145.4, "CCSD(T)": 144.9}, "agreement": "The 5 values agree on its sign. They span 19 kJ/mol, or 13% of ωB97M-V's.", "its_parts_kJ_per_mol": {"ωB97M-V electronic energy": 157.7, "spin–orbit shift": 0.2, "PBE0-D3(BJ) zero-point energy": -11.0, "heating to 298 K": -2.2}, "PBE0-D3(BJ)_entropy_at_298_K_J_per_mol_K": -13, "ωB97M-V_Gibbs_energy_at_1_bar_kJ_per_mol": {"298 K": 149, "500 K": 150, "700 K": 152}, "D3(BJ)_dispersion's_part_of_PBE0's_value_kJ_per_mol": -0.7}, "saddle_in_PBE0-D3(BJ)": {"imaginary_wavenumber_cm⁻¹": 950, "breaking": [{"bond": "C–H", "length_Å": 1.655, "order": 0.34}, {"bond": "In–C", "length_Å": 2.377, "order": 0.49}], "forming": [{"bond": "In–H", "length_Å": 1.864, "order": 0.53}], "moving_hydrogen's_intrinsic_charge_e": -0.1, "centre's_intrinsic_charge_e": 0.49, "atoms_Å": "In 0.000 0.000 0.000; H -0.618 1.496 -0.516; H -0.474 -1.605 0.287; C 2.323 0.380 0.782; C 1.413 0.474 1.852; C 1.354 -0.596 2.910; H 1.730 -0.100 -0.687; H 2.702 1.282 0.318; H 2.997 -0.469 0.731; H 1.114 1.476 2.141; H 0.395 -0.607 3.429; H 2.133 -0.453 3.667; H 1.497 -1.590 2.479"}}, "rates": {"method": "Transition-state theory for this one path, with no tunnelling or recrossing. It's capped where the step or its reverse would outrun the collisions of hard spheres 5 Å across. It's the forward rate alone, in the high-pressure limit, so a small molecule at a reactor's pressure can be far slower, and a surface far faster. The rates aren't checked against measurements, and an error of 10 kJ/mol changes one 8-fold at 300 °C. The methods share their entropies, whose error can be tenfold too, and isn't in the spread.", "200 °C": {"log10_of_the_rate_per_s": {"ωB97M-V": -3.6, "PBE0-D3(BJ)": -2.9, "r²SCAN-D4": -1.5, "ωB97M(2)": -3.6, "CCSD(T)": -3.6}, "spread_across_methods_in_powers_of_ten": 2.1, "in_ωB97M-V": {"set_by": "the saddle", "ΔH_kJ_per_mol": 144, "log10_of_the_prefactor_of_exp(−ΔH/RT)_per_s": 12.3}}, "300 °C": {"log10_of_the_rate_per_s": {"ωB97M-V": -0.7, "PBE0-D3(BJ)": -0.2, "r²SCAN-D4": 1.0, "ωB97M(2)": -0.7, "CCSD(T)": -0.7}, "spread_across_methods_in_powers_of_ten": 1.8, "in_ωB97M-V": {"set_by": "the saddle", "ΔH_kJ_per_mol": 144, "log10_of_the_prefactor_of_exp(−ΔH/RT)_per_s": 12.4}}, "400 °C": {"log10_of_the_rate_per_s": {"ωB97M-V": 1.4, "PBE0-D3(BJ)": 1.8, "r²SCAN-D4": 2.8, "ωB97M(2)": 1.3, "CCSD(T)": 1.4}, "spread_across_methods_in_powers_of_ten": 1.5, "in_ωB97M-V": {"set_by": "the saddle", "ΔH_kJ_per_mol": 144, "log10_of_the_prefactor_of_exp(−ΔH/RT)_per_s": 12.5}}}, "species": [{"species": "InH2(iPr)", "name": "dihydrido(isopropyl)indium", "formula": "C3H9In", "spin": "singlet", "starts_relaxed": {"by the learned potential": 24, "by DFT, until clearly higher": 2}, "in_PBE0-D3(BJ)": {"bonds_to_the_centre": [{"ligand": "H", "count": 2, "distances_Å": {"In–H": 1.736}, "bond_order": 0.92, "relaxed_force_constant_N_per_m": 179, "ligand's_intrinsic_charge_e": -0.19}, {"ligand": "iPr", "count": 1, "distances_Å": {"In–C": 2.181}, "bond_order": 0.84, "relaxed_force_constant_N_per_m": 174, "ligand's_intrinsic_charge_e": -0.28}], "angles_degrees": {"C–In–H": [120, 121], "H–In–H": [119]}, "centre's_charge_e": {"intrinsic": 0.65, "Bader": 1.12}, "dipole_moment_D": 0.84, "highest_filled_level_eV": -6.78, "orbital_gap_eV": 5.17, "zero_point_energy_kJ_per_mol": 272.1, "entropy_at_298_K_J_per_mol_K": 357, "strongest_harmonic_infrared_bands_[cm⁻¹,km/mol]": [[525, 106], [599, 215], [1771, 547], [3010, 133], [3074, 63]], "atoms_Å": "In 0.000 0.000 0.000; H -0.861 -1.437 0.458; H 0.835 0.911 1.218; C 1.102 1.670 -2.373; C 0.020 0.639 -2.085; C 0.105 -0.547 -3.038; H 1.050 2.016 -3.413; H 2.104 1.253 -2.230; H 1.023 2.548 -1.729; H -0.958 1.116 -2.223; H 1.055 -1.081 -2.936; H 0.041 -0.216 -4.082; H -0.695 -1.272 -2.873"}}, {"species": "InH3", "name": "indium trihydride", "formula": "H3In", "spin": "singlet", "starts_relaxed": {"by the learned potential": 16, "by DFT, until clearly higher": 3}, "in_PBE0-D3(BJ)": {"bonds_to_the_centre": [{"ligand": "H", "count": 3, "distances_Å": {"In–H": 1.725}, "bond_order": 0.94, "relaxed_force_constant_N_per_m": 189, "ligand's_intrinsic_charge_e": -0.18}], "angles_degrees": {"H–In–H": [120]}, "centre's_charge_e": {"intrinsic": 0.55, "Bader": 1.1}, "dipole_moment_D": 0.0, "highest_filled_level_eV": -8.17, "orbital_gap_eV": 6.27, "zero_point_energy_kJ_per_mol": 43.5, "entropy_at_298_K_J_per_mol_K": 229, "strongest_harmonic_infrared_bands_[cm⁻¹,km/mol]": [[603, 333], [622, 185], [1812, 604]], "atoms_Å": "In 0.000 0.000 0.000; H -1.164 -0.651 -1.095; H 1.631 -0.562 -0.040; H -0.467 1.212 1.135"}}, {"species": "propene", "name": "propene", "formula": "C3H6", "smiles": "C=CC", "spin": "singlet"}], "run_times": ["search over shapes, conformers and spins, with the learned potential OrbMol-v2, 3 runs (4 to 13 atoms): 14 to 57 s each on 4 vCPUs (AMD EPYC).", "PBE0-D3(BJ) relaxations and vibrations, in the DFT code, 3 runs (4 to 13 atoms): 12 to 182 s each on 4 vCPUs (AMD EPYC, Intel Xeon).", "single points in four functionals, with PBE0's charges and bond orders, in the DFT code, 4 runs (4 to 13 atoms): 23 to 82 s each on 4 vCPUs (AMD EPYC).", "PBE0 single points without and with spin–orbit coupling, in the DFT code, 4 runs (4 to 13 atoms): 4 to 9 s each on 4 vCPUs (AMD EPYC).", "CCSD(T) in a triple-zeta basis, and MP2 in a quadruple-zeta one, in the DFT code, 2 runs (13 atoms): 34 to 46 s each on 16 vCPUs (AMD EPYC).", "CCSD(T) in a triple-zeta basis, and MP2 in a quadruple-zeta one, in the DFT code (4 atoms): 9 s on 4 vCPUs (AMD EPYC).", "CCSD(T) in a triple-zeta basis, and MP2 in a quadruple-zeta one, in the DFT code (9 atoms): 7 s on 8 vCPUs (AMD EPYC).", "search for the saddle point, with the learned potential OrbMol-v2 (13 atoms): 120 s on 4 vCPUs (AMD EPYC).", "PBE0-D3(BJ) saddle search and vibrations, in the DFT code (13 atoms): 81 s on 4 vCPUs (AMD EPYC)."]}